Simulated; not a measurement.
{"formula": "SrCu2GeS4", "space_group": "P3_221", "property": "self-trapping of a carrier as a small polaron", "of": {"carrier": "electron"}, "method": {"name": "r²SCAN supercell at one k-point, searched from several distortions in PBEsol, with the carrier's self-interaction avoided by taking its energy from an orbital of the distorted, neutral cell and its forces from a run with a twentieth of it, and corrected for the cell's size", "program": "VASP 6.6.1, with our DFT code for the permittivities, and pydefect 0.10.1 for the correction", "known_error": "In 34 cases in oxides and halides, of which only three were free holes, it agreed with measurement on whether a carrier traps itself."}, "notes": ["The remaining notes are on the crystal's structure and ground state.", "r²SCAN puts Cu's and Ag's filled d levels too high, so such a compound's gap is typically 0.6 to 1.1 eV too narrow, and can close."], "caution": "Some of these results are doubtful; see the notes after them.", "values": {"trapping_energy_eV": null}, "structure": {"cell": {"a": 6.138, "c": 15.208}, "sites": [["Sr", "3a", 0.4454, 0, "2/3"], ["Cu", "6c", 0.0752, 0.4237, 0.5782], ["Ge", "3b", 0.2854, 0, "1/6"], ["S", "6c", 0.0371, 0.5277, 0.948], ["S", "6c", 0.1022, 0.7674, 0.5022]], "relaxed_in": "r²SCAN", "starting_structure": "a measured one from the Crystallography Open Database"}, "ground_state": {"method": "r²SCAN", "program": "our DFT code", "energy_above_hull_meV_per_atom": 0, "magnetic_order": "none"}, "notes_on_the_results": {"notes": ["The supercell has 72 atoms, and its images lie 10.6 Å apart. In that cell, at one mean-value k-point, away from Γ, VASP relaxed three starting distortions with PBEsol, and then with r²SCAN the lowest that stayed localised and the likeliest that didn't. In r²SCAN, at that k-point, the undistorted cell's lowest empty orbital is 45% on S, 31% on Ge and 20% on Cu, counting only what lies within spheres about the atoms, which would miss much of it if it is s-like. The electron's level is the energy of the lowest empty orbital of the distorted, neutral cell.", "The numbers below aren't settled, and the electron may not be trapped at all, since it is spread over many atoms, and bound only by the correction for the cell's size.", "A localised electron gains only 0.02 eV over a free one at the conduction-band bottom, which is too little to tell whether it traps itself. Its level lies 0.55 eV below that edge, and the distortion costs 0.53 eV of that.", "24% of its orbital is on one Ge, with 44% in all on four S nearby. The Ge's 4 bonds to S, of 2.23 Å, lengthen by 0.13 Å.", "These energies already include pydefect's correction for the cell's small size, mostly for the ions' polarisation beyond it. It lowers the electron's energy by 0.08 eV and deepens its level by 0.16 eV, but those parts depend on the supercell, and only the totals belong to the crystal. The correction uses a high-frequency permittivity of 6.9 to 7.0 by axis, and a static permittivity of 10.7 to 11.0 by axis.", "Starting from a distortion around Cu didn't leave the electron there in PBEsol.", "Hopping barrier: not settled, since the carrier's equivalent sites lie too far apart for this cell.", "The remaining notes are on the crystal's structure and ground state.", "The crystal's relaxation began in space group P3_2 with 24 atoms in the primitive cell, and ended within 0.03 Å of the higher symmetry of space group P3_221.", "An estimate puts this formula's other structure higher. It rests on a stored DFT result in ABINIT's r²SCAN, shifted by a fit to the scale of our DFT code's r²SCAN. Only the shift depends on a structure that a learned potential relaxed."]}, "run_times": {"this_property": ["Our DFT code, r²SCAN single point, 2 runs (24 atoms): 23 s (72 k-points) and 28 s (32 k-points) on 4 vCPUs.", "Our DFT code, r²SCAN DFPT Γ-point phonons, permittivity and Born charges with their ground state (24 atoms, 36 k-points, further k-points of its own for the field's response): 4.0 min on 16 vCPUs (Intel Xeon).", "pydefect, finite-size charge corrections, 4 runs: 2 to 7 s each on 4 vCPUs, summing to 18 s."]}}